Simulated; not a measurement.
{"film": "Rh", "face": "Rh(111)", "precursor": "RhF6", "co_reactants": ["(CH3)2NNH2"], "about": "A calculated cycle of thermal atomic layer deposition (ALD), in growth on one face of the film itself, so it says nothing of nucleation on another material. Its values are calculated, and use a measurement only where they say so. The precursor and the process may never have been tried, and volatility wasn't calculated. * marks an adsorbed species, (g) a gas and (s) a solid. Formulas show which atoms are joined, and no multiple bonds.", "caveat": "In rev-vdW-DF2's tests of this slab with Cl, CO and an adatom, a finer k-mesh than the energies' moved an energy of adsorption by up to 0.01 eV (0.6%), a wider cell (where the site was the same) by 0.04 eV (2.1%), and more held layers by 0.06 eV (3.0%), where the percentages are of those energies' mean size. The clean slab has no moment in rev-vdW-DF2, but r²SCAN+rVV10 has a magnetic state that is 3 meV an atom lower, which isn't used.", "series": ["Thermal ALD on Rh(111) with (CH3)2NNH2, in which the metal's precursor changes", "Thermal ALD on Rh(111) from RhF6, in which the co-reactant changes", "Thermal ALD from RhF6 and (CH3)2NNH2, in which the film or its face changes"], "conditions": "RhF6 at 10 Pa for 2 s, then (CH3)2NNH2 at 100 Pa for 10 s, each followed by 5 s in vacuum.", "method": {"slab": "The slab was cut from the crystal at rev-vdW-DF2's lattice (a = 3.811 Å), and is 6.6 Å thick, with its lowest 50% of atoms held.", "dft": "Plane-wave PAW DFT in our DFT code. Each adsorbed fragment and each step was calculated alone on a slab about 11 to 14 Å wide. Learned potentials proposed poses and paths, and rev-vdW-DF2 gave the structures and the adsorbates' harmonic vibrations. r²SCAN+rVV10, optB88-vdW and RPBE are single points on those. optB88-vdW is close kin to rev-vdW-DF2, so their agreement shows little. RPBE has no dispersion, and can leave a molecule unbound on those structures, which acts as a false barrier to its landing, so its kinetics means little for bulky precursors. r²SCAN+rVV10 would make this slab a magnet, so for states with a moment it ran without spin, and rev-vdW-DF2's change with spin was added. ", "network": "The steps were listed by rule: the loss of each ligand, the scissions of small fragments, chosen transfers of H and of ligands, and the ways to volatile products. A step outside that list may be faster. A metal complex or silane that any of our cycles doses is taken only in the pose in which it lands, even where a step makes it on the face. Some have a form that is lower by 0.2 to about 2 eV, so such a step can be far too slow. A larger ligand breaks down only by the one or two routes that a rough search with the learned potential PET-MAD found easiest, and takes H in one order. That choice matters: for one Ru precursor, adding other cycles' carbon fragments cut the growth 7 to 600 times, and the precursor's own deposition thousands of times.", "rates": "Harmonic transition-state theory, on the adsorbates' own modes less a saddle's lowest, with those under 50 cm⁻¹ raised to that, and ideal gases with their full entropy. There's no tunnelling, and equivalent paths count once. Diffusion and a molecule's landing in its adsorbed state are assumed to have no barrier. An atom joins or leaves a solid, with no barrier, as a bare adatom. On a flat face a lone one usually lies well above the solid, so the last ligand may leave more easily at a real step or island. A metal atom can also do so with one of the face's O, as at a kink, and in a further run with one halogen. Either can give etching, which may or may not be real. Where DFT's layers of a compound film's own elements, or of Al or Zn, gather into islands, atoms also pass straight between those and the solids, which can speed etching as well as growth, though a step's values are a lone adatom's. Other atoms first have to leave theirs.", "simulation": "Our own mean-field rate equations, with 15 sites a nm² and nothing fitted to measurements, ran from the clean face for up to 100 cycles. Residues can go on building up for thousands, so even a growth that isn't marked as still changing may later fall, or stop. By-products never return, one with a metal, Si or B but no C or H leaves no faster than its vapour pressure in that functional allows (where it isn't also a reactant, and the calculated solids and 100 Pa of O2 can make it up; RPBE's is often many powers of ten above the others', and can give false etching), and the face keeps its structure. In a cycle, residues stay on top and block the face, and a solid that their chemical potentials favour is only noted. The precursor was also run by itself, on the steps that all its cycles on this face share, and once more with its metal's carbides, nitrides, oxides and phosphides free to grow and one atomic layer of the film within reach. Any carbon of its own can also become graphite, with no barrier, in a third such run, and in no other. In those three its own O, and its N except on a nitride, are crowded as its other fragments are. No other solid has a surface of its own, so the model can miss the growth of an oxide that ends a real window. The cycles ended sooner only where they repeated exactly, or were very slow to integrate. Any others are marked as still changing if their deposit varied by over 5% plus 0.005 atoms a nm² in the last 30, unless they swing. A swing's mean can depend on the time steps. Bare foreign adatoms that are under 1e-20 a site name no solid, unless the face also holds islands of them, or bare carbon chains.", "crowding": "A fragment's binding weakens as in DFT's layers of it, or of one with the same two or more atoms other than H, and steeply beyond the densest, which a small cell can make too sharp for a large ligand. Any other, and NH3, is raised by the layer's spreading pressure times its van der Waals footprint, and if it's volatile by at most its binding. Any attraction in DFT's layers is left out, unless single atoms gather into islands. A gas with a calculated vapour pressure counts as volatile above 1e-4 Pa, a sharp switch that can itself start or stop the growth. Only this cycle's own layers lend their curves, so another cycle on this face may crowd the same fragment differently. A molecule that may lie on top of the layer takes almost no room, so one that evaporates slowly can pile up past a layer. A metal complex's saddle is raised as its reactants are, and any other by the mean of its two sides. There are no hydrogen bonds between unlike species, so NH3 and H2O are hindered too much. In 5678 of our rev-vdW-DF2 calculations of a fragment or a saddle in a layer of another, made after this rule was chosen, the mean rise was 0.52 eV, and 0.80 eV by this rule, whose mean error was 0.50 eV (77% of the rises' mean size). 40% of those layers were of O, CO, Cl or F, and 75% on pure metals. A full layer can jam, since a step's products need their whole size in it, which can give a false lack of growth. Growth can be very sensitive to those sizes: making one residue 7% smaller cut one cycle's a hundredfold, and giving fragments that differ only in H their own sizes, in place of one, moved some onsets by over 200 K, in several functionals alike. The model also assumes that H crowds only H, that bare metal atoms crowd only each other, that a co-reactant's own O, N, halogen, Si, B, Al or Zn species crowd only each other (but for O beside a halide or oxide precursor), and that all the rest crowd each other. In DFT's layers those groups do crowd each other. The assumption stands in for a real layer's defects and for reactions on top of it, so the groups' amounts can add up to more than a real face holds. One further run has a single group. Where a layer was calculated in two cells, and its lone fragment binds more strongly in the wider one than in the narrower, that gain is left out, as is any smaller repulsion."}, "checks_against_measurements": ["This model missed our pass mark against published processes (70% of each outcome right, and temperatures within 50 K, better than guessing their median and 75% in order). So did an earlier version, whose cases guided its changes. It ran at its own doses, on flat faces, and is fitted to no case, but wasn't built blind to any. Growth counted, self-limited or not, at any temperature that the paper tried, unless one foreign solid stayed favoured. The figures are rev-vdW-DF2's. Its new cases are too few for a pass. Of 6 processes that grew the metal, it grew it in 3, but all of those are just old cases with one more dose. In 6 that grew an oxide or a nitride, it grew no metal, but nothing else either. For 7 precursors, its temperatures of decomposition were a mean 219 K from the published ones (42% of the absolute temperature; +162 K with its sign), or 120 K (23%; +40 K) if their carbon can become graphite, against 85 K for guessing their median. Many of the published ones are only upper bounds, and one is disputed. On the old cases, which are no test of the changes, it grew the metal in 19 of the 24 that did (RPBE in 4, and rev-vdW-DF2 in 2 if every adsorbate crowds every other), and wrongly in 3 of the 11 that didn't. It was off by 78 K (16%; +58 K) in 18 lowest reported temperatures of growth, against 47 K for guessing, and by 267 K (50%; +255 K) in 8 of decomposition, or 126 K (24%; +37 K) with graphite, against 86 K. Temperatures outside 50 to 650 °C count as those ends, and without graphite 9 of the 15 precursors didn't decompose below 650 °C. Most of the processes that grew the metal burn the ligands of Ru, Rh or Ir, and none confirms the model's growth from a chloride, or of a silicide or an aluminide.", "Against the tabulated enthalpies of 26 whole reactions of 12 precursors (halides, carbonyls and RuO₄), for each molecule of precursor, the mean absolute error was 1.57 eV (47% of the mean size) in rev-vdW-DF2, 1.59 (47%) in r²SCAN+rVV10, 1.94 (57%) in optB88-vdW and 1.76 (52%) in RPBE. Every one was too far uphill in every method, so the methods' spread doesn't show this error. VASP repeated three of them in all but RPBE, and was a further 0.05 to 0.36 eV uphill (2% to 13% of the error). In rev-vdW-DF2, 93 differences between them of over 0.3 eV (5.1 on average) were 15% off, and 95% had the right sign. So rev-vdW-DF2 missed our pass mark (0.5 eV and 15%). For 3 that burn two precursors' ligands, the mean absolute error was 5.53 eV (8.9% of the mean size) in rev-vdW-DF2, 4.46 (7.1%) in r²SCAN+rVV10, 5.67 (9.1%) in optB88-vdW and 4.88 (7.8%) in RPBE. So rev-vdW-DF2 missed our pass mark (the same).", "Against 15 barriers of small molecules on Ru, Rh, Ir and NiAl, derived from measurements (three are those of functionals that match molecular beams, one of them RPBE), the mean absolute error was 0.41 eV (46% of the mean size) in rev-vdW-DF2, 0.50 (55%) in r²SCAN+rVV10, 0.35 (39%) in optB88-vdW and 0.16 (18%) in RPBE. On average rev-vdW-DF2 put the 7 from the gas 0.56 eV (77%) too low, the 5 splittings on the surface 0.29 eV (31%) too low and the 3 recombinations 0.28 eV (22%) too high. In rev-vdW-DF2, 29 differences between them of over 0.2 eV (0.87 on average) were 58% off, and 86% had the right sign. So rev-vdW-DF2 missed our pass mark (0.2 eV and 25%, with differences under 50% off and 85% right in sign). RPBE met it. Trends between faces are barely tested. No measured case had a halogen, a precursor or a large ligand, or was on Mo or a silicide.", "Against 9 binding energies of H, O and small molecules on Ru, Rh and Ir, derived from measurements, the mean absolute error was 0.33 eV (29% of the mean size) in rev-vdW-DF2, 0.49 (43%) in r²SCAN+rVV10, 0.33 (29%) in optB88-vdW and 0.29 (25%) in RPBE. In rev-vdW-DF2, all of them were too strong. RPBE's error is mostly that of NH₃ and two alkanes, which it binds too weakly or not at all. In rev-vdW-DF2, 7 differences between them of over 0.2 eV (0.61 on average) were 25% off, and 100% had the right sign. So rev-vdW-DF2 missed our pass mark (0.2 eV and 25%, with differences under 50% off and 85% right in sign). Trends between faces are barely tested. No measured case had a halogen, a precursor or a large ligand, or was on Mo or a compound."], "this_network": {"fragments": 60, "steps": {"with a saddle": 94, "with no saddle on their lowest proposed path": 1, "with an estimated top": 1, "dropped, since a fragment of theirs falls apart by itself": 1, "left out for want of a value": 1}, "layers": 12, "left_out": ["RhF6* + H* → RhF5* + HF*"]}, "how_steps_are_given": "Each functional's list is the reaction energy and the barrier (electronic, in eV), and log10 of the rate constant per second at 200, 300 and 400 °C. All are for the bare face, and count from reactants that lie apart, so crowding changes them. A rate is the constant times each reactant's coverage, and a landing's is for one site at its dose's pressure. The bonds and the prefactor are rev-vdW-DF2's, and the prefactor goes with the electronic barrier at 300 °C. The lists of fastest steps rank only scissions, chosen transfers and desorption, and not additions or most other reverse steps, which may be faster.", "cycle": {"simulation": "rev-vdW-DF2's at 400 °C", "outcome": "no growth of Rh, with solid RhF3 favoured", "route": "A closed route for one unit of film, which doesn't run at any useful rate. It's pieced together from the commonest steps in any of that simulation's cycles, with a preference for taking up a co-reactant and for ordinary by-products.", "net": {"reaction": "RhF6(g) + 2 (CH3)2NNH2(g) → Rh(s) + 2 CH3NCH2(g) + N2(g) + 6 HF(g)", "electronic energy, and free energy at 200, 300 and 400 °C with each gas at 1 bar, in eV": {"rev-vdW-DF2": [-6.18, -10.85, -11.73, -12.61], "r²SCAN+rVV10": [-5.84, -10.51, -11.39, -12.27], "optB88-vdW": [-6.05, -10.72, -11.6, -12.49], "RPBE": [-6.93, -11.6, -12.48, -13.37]}, "agreement": "The functionals agree on the sign at 300 °C, where they differ by up to 1.09 eV, or 9% of its mean size.", "by_other_methods": {"about": "Enthalpy at 298 K, partly from measurement. The gases and the solid's free atoms are in each method, in Gaussians, with rev-vdW-DF2's vibrations. The atoms condense by their elements' measured enthalpies of sublimation (CRC Handbook, 2000), and a compound forms from its elements in rev-vdW-DF2. It has no spin–orbit coupling, whose lowering of a heavy atom would put deposition further downhill. No rate or simulation uses it. Against the tabulated enthalpies of 12 reductions of gaseous halides and oxides by H₂, the mean absolute error was 0.46 eV (20% of the mean size) in ωB97M-V, 0.55 (23%) in ωB97M(2) and 0.35 (15%) in CCSD(T). So ωB97M-V missed our pass mark (0.5 eV and 15%). On the 26 reactions by which the slabs' methods were checked, the mean absolute error was 0.72 eV (21% of the mean size) in ωB97M-V, 0.85 (25%) in ωB97M(2) and 0.32 (9.4%) in CCSD(T). On the 3 that burn ligands, the mean absolute error was 1.68 eV (2.7% of the mean size) in ωB97M-V, 1.68 (2.7%) in ωB97M(2) and 0.32 (2.1%) in CCSD(T) (on the 1 that gave a value). No scored case had Rh or Ir.", "enthalpy_at_25_°C_eV": {"CCSD(T)": -10.76, "ωB97M-V": -10.24, "ωB97M(2)": -9.61}}}, "doses": [{"dose": "RhF6", "sum": "RhF6(g) → Rh(s) + 6 F*", "steps": [{"step": "RhF6(g) → RhF6*", "rev-vdW-DF2": [-4.08, 0.0, 3.7, 3.7, 3.7], "r²SCAN+rVV10": [-4.72, 0.0, 3.7, 3.7, 3.7], "optB88-vdW": [-4.31, 0.0, 3.7, 3.7, 3.7], "RPBE": [-3.06, 0.0, 3.7, 3.7, 3.7]}, {"step": "RhF6* → RhF5* + F*", "rev-vdW-DF2": [-1.2, 0.32, 9.7, 10.2, 10.6], "r²SCAN+rVV10": [-1.62, 0.07, 12.3, 12.4, 12.4], "optB88-vdW": [-1.16, 0.3, 9.9, 10.4, 10.8], "RPBE": [-0.67, 0.77, 4.9, 6.2, 7.2], "bonds_at_the_saddle": "Rh–F 2.43 Å", "log10_prefactor": 13.0}, {"step": "RhF5* → RhF4* + F*", "rev-vdW-DF2": [-0.68, 0.43, 9.1, 9.8, 10.4], "r²SCAN+rVV10": [-0.82, 0.48, 8.5, 9.4, 10.0], "optB88-vdW": [-0.74, 0.42, 9.2, 10.0, 10.5], "RPBE": [-0.53, 0.44, 9.0, 9.8, 10.4], "bonds_at_the_saddle": "Rh–F 2.49 Å", "log10_prefactor": 13.7}, {"step": "RhF4* → RhF3* + F*", "rev-vdW-DF2": [0.14, 0.63, 6.8, 7.9, 8.7], "r²SCAN+rVV10": [0.33, 0.85, 4.5, 6.0, 7.1], "optB88-vdW": [0.23, 0.69, 6.1, 7.4, 8.3], "RPBE": [0.0, 0.45, 8.6, 9.5, 10.1], "bonds_at_the_saddle": "Rh–F 2.50 Å", "log10_prefactor": 13.5}, {"step": "RhF3* → RhF2* + F*", "rev-vdW-DF2": [-0.05, 0.5, 7.3, 8.3, 8.9], "r²SCAN+rVV10": [-0.18, 0.47, 7.7, 8.5, 9.1], "optB88-vdW": [-0.08, 0.46, 7.8, 8.6, 9.2], "RPBE": [0.1, 0.57, 6.6, 7.6, 8.4], "bonds_at_the_saddle": "Rh–F 1.99 Å", "log10_prefactor": 12.6}, {"step": "RhF2* → RhF* + F*", "note": "Its lowest proposed path had no saddle. Any further barrier is the height of a pose on that path over the lowest one.", "rev-vdW-DF2": [0.21, 0.4, 9.6, 10.4, 10.9], "r²SCAN+rVV10": [0.34, 0.61, 7.4, 8.5, 9.3], "optB88-vdW": [0.28, 0.46, 9.0, 9.9, 10.4], "RPBE": [0.1, 0.21, 11.7, 12.0, 12.3], "log10_prefactor": 13.9}, {"step": "RhF* → Rh* + F*", "rev-vdW-DF2": [0.64, 0.75, 4.7, 6.1, 7.0], "r²SCAN+rVV10": [0.53, 0.7, 5.2, 6.5, 7.4], "optB88-vdW": [0.6, 0.69, 5.3, 6.6, 7.5], "RPBE": [0.81, 0.83, 3.8, 5.3, 6.4], "bonds_at_the_saddle": "Rh–F 3.62 Å", "log10_prefactor": 12.7}, {"step": "Rh* → Rh(s)", "reaction_energy_eV": {"rev-vdW-DF2": -1.55, "r²SCAN+rVV10": -1.62, "optB88-vdW": -1.47, "RPBE": -1.36}}]}, {"dose": "(CH3)2NNH2", "sum": "2 (CH3)2NNH2(g) + 6 F* → 2 CH3NCH2(g) + N2(g) + 6 HF(g)", "steps": [{"step": "(CH3)2NNH2(g) → (CH3)2NNH2*", "times": "2", "rev-vdW-DF2": [-1.7, 0.0, 5.0, 5.0, 4.9], "r²SCAN+rVV10": [-1.99, 0.0, 5.0, 5.0, 4.9], "optB88-vdW": [-1.72, 0.0, 5.0, 5.0, 4.9], "RPBE": [-0.36, 0.0, 3.1, 2.7, 2.4]}, {"step": "(CH3)2NNH2* → N(CH3)2* + NH2*", "times": "2", "rev-vdW-DF2": [-1.04, 0.38, 10.2, 10.8, 11.2], "r²SCAN+rVV10": [-1.17, 0.48, 9.1, 9.9, 10.4], "optB88-vdW": [-1.04, 0.33, 10.8, 11.3, 11.6], "RPBE": [-0.96, 0.33, 10.8, 11.3, 11.6], "bonds_at_the_saddle": "N–N 2.12 Å", "log10_prefactor": 14.1}, {"step": "N(CH3)2* → CH3NCH2* + H*", "times": "2", "rev-vdW-DF2": [-0.31, 0.45, 9.2, 9.8, 10.3], "r²SCAN+rVV10": [-0.35, 0.46, 9.1, 9.8, 10.3], "optB88-vdW": [-0.24, 0.54, 8.2, 9.1, 9.7], "RPBE": [-0.22, 0.53, 8.4, 9.2, 9.8], "bonds_at_the_saddle": "C–H 1.47 Å", "log10_prefactor": 13.8}, {"step": "CH3NCH2* → CH3NCH2(g)", "times": "2", "rev-vdW-DF2": [1.77, 1.77, -0.2, 2.9, 5.1], "r²SCAN+rVV10": [2.03, 2.03, -3.0, 0.6, 3.2], "optB88-vdW": [1.73, 1.73, 0.3, 3.3, 5.5], "RPBE": [0.65, 0.65, 11.7, 12.7, 13.1], "log10_prefactor": 18.5}, {"step": "NH2* → NH* + H*", "times": "2", "rev-vdW-DF2": [-0.28, 0.91, 5.2, 6.6, 7.6], "r²SCAN+rVV10": [-0.34, 0.91, 5.1, 6.5, 7.6], "optB88-vdW": [-0.22, 0.98, 4.4, 6.0, 7.1], "RPBE": [-0.19, 1.01, 4.0, 5.7, 6.8], "bonds_at_the_saddle": "N–H 1.41 Å", "log10_prefactor": 14.6}, {"step": "NH* → H* + N*", "times": "2", "rev-vdW-DF2": [0.08, 1.17, 2.4, 4.3, 5.7], "r²SCAN+rVV10": [-0.01, 1.18, 2.2, 4.2, 5.6], "optB88-vdW": [0.15, 1.23, 1.8, 3.8, 5.3], "RPBE": [0.13, 1.2, 2.0, 4.0, 5.4], "bonds_at_the_saddle": "N–H 1.46 Å", "log10_prefactor": 14.6}, {"step": "F* + H* → HF*", "times": "6", "rev-vdW-DF2": [0.21, 0.78, 6.0, 7.4, 8.3], "r²SCAN+rVV10": [0.47, 0.97, 3.9, 5.6, 6.9], "optB88-vdW": [0.2, 0.79, 5.9, 7.3, 8.3], "RPBE": [-0.13, 0.68, 7.0, 8.2, 9.0], "bonds_at_the_saddle": "F–H 1.39 Å", "log10_prefactor": 14.2}, {"step": "HF* → HF(g)", "times": "6", "rev-vdW-DF2": [0.19, 0.19, 11.6, 11.8, 12.0], "r²SCAN+rVV10": [0.25, 0.25, 11.0, 11.3, 11.5], "optB88-vdW": [0.21, 0.21, 11.4, 11.6, 11.8], "RPBE": [0.05, 0.05, 13.0, 13.0, 13.0], "log10_prefactor": 13.5}, {"step": "2 N* → N2*", "rev-vdW-DF2": [0.35, 2.54, -13.0, -8.3, -5.0], "r²SCAN+rVV10": [0.54, 2.75, -15.3, -10.2, -6.6], "optB88-vdW": [0.19, 2.53, -12.9, -8.2, -5.0], "RPBE": [-0.13, 2.45, -12.0, -7.5, -4.4], "bonds_at_the_saddle": "N–N 1.67 Å", "log10_prefactor": 14.0}, {"step": "N2* → N2(g)", "rev-vdW-DF2": [0.64, 0.64, 9.1, 10.1, 10.8], "r²SCAN+rVV10": [0.76, 0.76, 7.8, 9.0, 9.9], "optB88-vdW": [0.63, 0.63, 9.2, 10.2, 10.9], "RPBE": [0.21, 0.21, 13.0, 13.1, 13.1], "log10_prefactor": 15.7}]}]}, "competing_reactions": {"fastest_steps_of_each_reactant_and_ligand": {"RhF6*": [{"step": "RhF6* → RhF5* + F*", "values": "as above"}, {"step": "RhF6* → RhF6(g)", "rev-vdW-DF2": [4.08, 4.08, -26.9, -19.5, -14.4], "r²SCAN+rVV10": [4.72, 4.72, -33.8, -25.2, -19.2], "optB88-vdW": [4.31, 4.31, -29.3, -21.5, -16.0], "RPBE": [3.06, 3.06, -16.1, -10.6, -6.7], "log10_prefactor": 16.3}], "(CH3)2NNH2*": [{"step": "(CH3)2NNH2* → N(CH3)2* + NH2*", "values": "as above"}, {"step": "(CH3)2NNH2* → CH3N(CH2)NH2* + H*", "rev-vdW-DF2": [-0.27, 0.7, 6.5, 7.6, 8.3], "r²SCAN+rVV10": [-0.35, 0.67, 6.8, 7.8, 8.5], "optB88-vdW": [-0.17, 0.81, 5.3, 6.6, 7.5], "RPBE": [-0.1, 0.85, 4.9, 6.2, 7.2], "bonds_at_the_saddle": "C–H 1.45 Å", "log10_prefactor": 13.7}, {"step": "(CH3)2NNH2* → (CH3)2NNH2(g)", "rev-vdW-DF2": [1.7, 1.7, 0.6, 3.6, 5.6], "r²SCAN+rVV10": [1.99, 1.99, -2.4, 1.1, 3.5], "optB88-vdW": [1.72, 1.72, 0.4, 3.4, 5.5], "RPBE": [0.36, 0.36, 13.0, 13.1, 13.1], "log10_prefactor": 18.5}]}, "the_precursor_alone": {"about": "One dose and purge of the precursor on the clean face at 400 °C, in rev-vdW-DF2's simulation.", "gases_given_off_less_taken_up_per_nm2": {"RhF6(g)": -11, "RhF5(g)": 5.4, "RhF4(g)": 4.5, "F2(g)": 2.7, "F(g)": 0.16}, "left_on_each_nm2": {"F*": 14}, "doubt": "For its gases to leave at 400 °C, the model's crowding has to weaken their binding: RhF5's by at least 2.1 eV, RhF4's by at least 1.4 eV and F2's by at least 3.0 eV. On a real face they may stay, or react in another way.", "one_of_its_routes": "RhF6(g) → RhF5(g) + F*", "steps": [{"step": "RhF6(g) → RhF6*", "values": "as above"}, {"step": "RhF6* → RhF5* + F*", "values": "as above"}, {"step": "RhF5* → RhF5(g)", "rev-vdW-DF2": [4.71, 4.71, -31.2, -22.6, -16.6], "r²SCAN+rVV10": [5.53, 5.53, -40.0, -29.8, -22.8], "optB88-vdW": [4.84, 4.84, -32.6, -23.8, -17.6], "RPBE": [3.22, 3.22, -15.3, -9.5, -5.4], "log10_prefactor": 18.8}]}, "by_thermodynamics": {"about": "Each reactant's most favourable overall reaction by itself or with the film, whatever its rate, among the calculated solids and this network's gases, by rev-vdW-DF2's free energy at 300 °C.", "RhF6": {"reaction": "Rh(s) + RhF6(g) → 2 RhF3(s)", "electronic energy, and free energy at 200, 300 and 400 °C with each gas at 1 bar, in eV": {"rev-vdW-DF2": [-3.86, -2.72, -2.49, -2.27], "r²SCAN+rVV10": [-5.12, -3.97, -3.75, -3.53], "optB88-vdW": [-4.48, -3.33, -3.11, -2.88], "RPBE": [-2.43, -1.28, -1.06, -0.84]}, "agreement": "The functionals agree on the sign at 300 °C, where they differ by up to 2.69 eV, or 103% of its mean size."}, "(CH3)2NNH2": {"reaction": "(CH3)2NNH2(g) → N2(g) + 2 CH4(g)", "electronic energy, and free energy at 200, 300 and 400 °C with each gas at 1 bar, in eV": {"rev-vdW-DF2": [-1.71, -3.26, -3.54, -3.81], "r²SCAN+rVV10": [-1.76, -3.32, -3.59, -3.87], "optB88-vdW": [-1.83, -3.38, -3.66, -3.94], "RPBE": [-2.3, -3.86, -4.13, -4.41]}, "agreement": "The functionals agree on the sign at 300 °C, where they differ by up to 0.59 eV, or 16% of its mean size."}}, "decomposition_in_the_gas": {"method": "Single points in Gaussian bases in our DFT code, on PBE0-D3(BJ) structures, for the single steps that a search with the learned potential OrbMol-v2 found likeliest. Saddles have transition-state theory's rates, and bonds that break without one a ceiling, from rejoining at every collision. The rates are for 10 Pa of the vapour in 100 Pa of N2, and are forward ones alone, so less is lost where the products rejoin. Surfaces, chains and routes of several steps aren't counted, and can be far faster. Against 5 measured rates of silanes' and aluminium alkyls' eliminations at high pressure, the rates were off by a mean factor of 18.1 in ωB97M-V, 19.8 in PBE0-D3(BJ) and 86.0 in r²SCAN-D4. As free-energy barriers, in ωB97M-V, 8 differences between them of over 0.2 eV (0.68 on average) were 29% off, and 100% had the right sign. So ωB97M-V missed our pass mark (tenfold, with differences under 50% off and 85% right in sign). No transition metal's rate was checked, nor the slowing at low pressure. These rates aren't in the simulation.", "RhF6": {"fastest_at_400_°C": "RhF6 → RhF5 + F", "doubts": ["The total lacks RhF6 → RhF4 + F2, which has no rate but may be faster."], "log10 of a ceiling on the calculated channels' forward rate per second at 200, 300 and 400 °C": {"ωB97M-V": [-1.2, 1.2, 2.8], "PBE0-D3(BJ)": [-3.8, -0.8, 1.2], "r²SCAN-D4": [-11.2, -6.3, -3.1], "ωB97M(2)": [-4.0, -0.9, 1.1], "CCSD(T)": [-1.9, 0.7, 2.3]}}, "(CH3)2NNH2": {"fastest_at_400_°C": "(CH3)2NNH2 → N(CH3)2 + NH2", "log10 of a ceiling on the calculated channels' forward rate per second at 200, 300 and 400 °C": {"ωB97M-V": [-9.6, -4.9, -1.7], "PBE0-D3(BJ)": [-8.5, -4.0, -1.1], "r²SCAN-D4": [-6.3, -2.5, 0.1], "ωB97M(2)": [-10.2, -5.3, -2.0], "CCSD(T)": [-9.4, -4.7, -1.6]}}}}, "simulated_growth": {"about": "Simulated every 25 °C. Growth is the metal's atoms a nm² in the last cycle, and counts from 0.15. It's unlimited, as in chemical vapour deposition, if it's over 30 or if a dose of the precursor by itself still deposits over a quarter as much after 200 to 1,900 s of it, on the shared steps, which lack any traps or routes that this cycle's add. That deposit may then still be changing, by tenfold or more. What one reactant deposits otherwise is named at about that share, and etching is a net loss of the metal. Such rates assume an endless supply of gas. Self-limited growth needn't be saturated, since the cycle may clear the residues that stop a reactant by itself. A window is where growth is self-limited, the metal's share of the deposit is within 9 at.% of the film's, the precursor doesn't go on depositing with its residues, and no foreign solid is named. One is named only if it's favoured at the end of every dose (in unlimited growth, of the precursor's), among the elements and the incomplete set of compounds, nearly all binary, that were calculated. The face also has to hold over one atom a nm² of each of its foreign elements, even if only in whole ligands, so a solid may be favoured within a window too. Of several, the one that gains most for each of its atoms is named, though another may be more stable. All four functionals put every checked deposition from a halide, a carbonyl or RuO4 too far uphill, by about half of its enthalpy's mean size, so a lack of growth, or etching, may be false even where they agree.", "doubt": "RhF4 or RhF5 leaves as fast as its vapour pressure in the model allows at 100 °C in rev-vdW-DF2; 150 °C in r²SCAN+rVV10; 150 °C in optB88-vdW. That rate is an upper bound, and the pressure can be several powers of ten off, so any etching, onset or end of growth there is unsure. Up to 400 °C the film is etched as RhF4 in only some functionals (325 to 375 °C in RPBE), so that may be their error. Up to 400 °C the film is etched as RhF5 in only some functionals (400 °C in RPBE), so that may be their error. Near or below the simulated amounts of F*, DFT's layers rebuild the face or react, so their saturation is unsure, and a real face may go on reacting.", "rev-vdW-DF2": {"outcomes": {"50 to 475 °C": "no growth of Rh, with solid RhF3 favoured", "500 °C": "no growth of Rh, with solid C favoured", "525 to 650 °C": "etching, with solid C favoured"}, "°C": [100, 150, 200, 250, 300, 350, 400], "Rh in a cycle": [0, 0, 0, 0, 0, 0, 0], "Rh from the precursor alone": [0, 0, 0, 0, 0, 0, 0], "at_400_°C_where_the_cycles_give_no_growth": {"left_on_each_nm2": {"F*": 14}}}, "r²SCAN+rVV10": {"outcomes": {"50 to 450 °C": "no growth of Rh, with solid RhF3 favoured", "475 to 500 °C": "no growth of Rh, with solid C favoured", "525 to 650 °C": "etching, with solid C favoured"}, "°C": [100, 150, 200, 250, 300, 350, 400], "Rh in a cycle": [0, 0, 0, 0, 0, 0, 0], "Rh from the precursor alone": [0, 0, 0, 0, 0, 0, 0], "at_400_°C_where_the_cycles_give_no_growth": {"left_on_each_nm2": {"F*": 14}}}, "optB88-vdW": {"outcomes": {"50 to 450 °C": "no growth of Rh, with solid RhF3 favoured", "475 °C": "etching, with solid RhF3 favoured", "500 °C": "no growth of Rh, with solid C favoured", "525 to 650 °C": "etching, with solid C favoured"}, "°C": [100, 150, 200, 250, 300, 350, 400], "Rh in a cycle": [0, 0, 0, 0, 0, 0, 0], "Rh from the precursor alone": [0, 0, 0, 0, 0, 0, 0], "at_400_°C_where_the_cycles_give_no_growth": {"left_on_each_nm2": {"F*": 14}}}, "RPBE": {"outcomes": {"50 to 300 °C": "no growth of Rh, with solid RhF3 favoured", "325 to 650 °C": "etching"}, "°C": [100, 150, 200, 250, 300, 350, 400], "Rh in a cycle": [0, 0, 0, 0, 0, -1.7, -1.3], "Rh from the precursor alone": [0, 0, 0, 0, 0, -1.6, -1.9], "at_300_°C_where_the_cycles_give_no_growth": {"left_on_each_nm2": {"F*": 12}}}, "rev-vdW-DF2, if every adsorbate crowds every other": {"50 to 475 °C": "no growth of Rh, with solid RhF3 favoured", "500 to 650 °C": "etching"}, "rev-vdW-DF2, if a metal atom can join or leave the film with one halogen, as at a kink": {"50 to 350 °C": "no growth of Rh, with solid RhF3 favoured", "375 to 650 °C": "etching, with solid C favoured"}}, "one_simulated_cycle": {"about": "Cycle 100 of rev-vdW-DF2's simulation at 400 °C, on each nm². Only the largest amounts are given.", "doses": [{"dose": "RhF6", "gases_given_off_less_taken_up": {"RhF6(g)": -5.7, "RhF5(g)": 5.4, "F2(g)": 2.7, "RhF4(g)": 0.24, "F(g)": 0.16}, "left_after_its_purge": {"F*": 14}}, {"dose": "(CH3)2NNH2", "gases_given_off_less_taken_up": {"F2(g)": 0.11, "F(g)": 0.062}, "left_after_its_purge": {"F*": 14}}]}, "simulated_window_up_to_400_°C": {"rev-vdW-DF2": "none", "r²SCAN+rVV10": "none", "optB88-vdW": "none", "RPBE": "none", "agreement": "No functional has one.", "rev-vdW-DF2, if every adsorbate crowds every other": "none", "rev-vdW-DF2, if the steps whose tops weren't found have no barrier": "none", "rev-vdW-DF2, if a metal atom can join or leave the film with one halogen, as at a kink": "none"}}